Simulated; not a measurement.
{"series": "The ions of NbOClₙ, in the gas", "what_changes": "the number of Cl ligands, n", "about": "These values are gathered from the members' own records, and the series may have further members that aren't given here. A pair of members is compared in the methods that have both. The methods disagree on it if two put it in opposite orders, each by more than any stated margin, and it's otherwise too close to tell if one is within that margin. Signs are counted likewise. A percentage is null where the mean size is within the margin. Agreement between methods doesn't show that they're right.", "quantities": [{"quantity": "the vertical ionisation energy, in eV", "methods_and_checks": ["Single points in PySCF, in a triple-zeta basis with diffuse functions (quadruple zeta for CCSD(T)), on ωB97X-D3(BJ) structures, with a shared spin–orbit shift and, unless the value is vertical, zero-point energy. A member may never have been made. The check that follows covers only the members that are marked as within it. On 24 measured vertical ionisation energies of transition metals' compounds (d⁰ and d¹⁰ halides and oxides, metallocenes and two carbonyls), ωB97M-V is off by a mean of 0.22 eV (2.3%), which passes the limit of 5% that was set beforehand, as do its trends."], "members": [{"member": "NbO", "ωB97M-V": 7.02, "PBE0-D3(BJ)": 7.31, "r²SCAN-D4": 7.48, "B2GP-PLYP-D3(BJ)": 7.1, "CCSD(T)": 7.18}, {"member": "NbOCl", "ωB97M-V": 8.03, "PBE0-D3(BJ)": 8.08, "r²SCAN-D4": 8.02, "B2GP-PLYP-D3(BJ)": 7.87, "CCSD(T)": 7.93}, {"member": "NbOCl2", "ωB97M-V": 9.09, "PBE0-D3(BJ)": 9.05, "r²SCAN-D4": 8.92, "B2GP-PLYP-D3(BJ)": 8.89, "CCSD(T)": 9.01}, {"member": "NbOCl3", "ωB97M-V": 12.13, "PBE0-D3(BJ)": 11.72, "r²SCAN-D4": 11.41, "B2GP-PLYP-D3(BJ)": 12.36, "CCSD(T)": 12.14}], "agreement": {"margin": 0.05, "all methods": {"on_each_member's_sign": {"agree": 4, "disagree": 0}, "on_each_pair's_order": {"agree": 6, "disagree": 0}}, "PBE0-D3(BJ) against ωB97M-V": {"on_each_member's_sign": {"agree": 4, "disagree": 0}, "on_each_pair's_order": {"agree": 6, "disagree": 0}, "mean_difference": -0.0275, "mean_absolute_difference_as_percent_of_the_mean_size": 2.2, "mean_absolute_difference_in_changes_between_members_as_percent_of_their_mean_size": 13.4}, "r²SCAN-D4 against ωB97M-V": {"on_each_member's_sign": {"agree": 4, "disagree": 0}, "on_each_pair's_order": {"agree": 6, "disagree": 0}, "mean_difference": -0.11, "mean_absolute_difference_as_percent_of_the_mean_size": 3.7, "mean_absolute_difference_in_changes_between_members_as_percent_of_their_mean_size": 22.6}, "B2GP-PLYP-D3(BJ) against ωB97M-V": {"on_each_member's_sign": {"agree": 4, "disagree": 0}, "on_each_pair's_order": {"agree": 6, "disagree": 0}, "mean_difference": -0.0125, "mean_absolute_difference_as_percent_of_the_mean_size": 1.8, "mean_absolute_difference_in_changes_between_members_as_percent_of_their_mean_size": 9.3}, "CCSD(T) against ωB97M-V": {"on_each_member's_sign": {"agree": 4, "disagree": 0}, "on_each_pair's_order": {"agree": 6, "disagree": 0}, "mean_difference": -0.0025, "mean_absolute_difference_as_percent_of_the_mean_size": 1.0, "mean_absolute_difference_in_changes_between_members_as_percent_of_their_mean_size": 5.3}}}, {"quantity": "the adiabatic ionisation energy, in eV", "methods_and_checks": ["Single points in PySCF, in a triple-zeta basis with diffuse functions (quadruple zeta for CCSD(T)), on ωB97X-D3(BJ) structures, with a shared spin–orbit shift and, unless the value is vertical, zero-point energy. A member may never have been made. Each ion has the lowest form that any start reached. Other isomers weren't searched for, and may lie lower. The check that follows covers only the members that are marked as within it. On 23 measured adiabatic ionisation energies of transition metals' compounds (small oxides, carbonyls, Cp compounds and three monofluorides), ωB97M-V is off by a mean of 0.22 eV (2.9%), which passes the limit of 5% that was set beforehand, as do its trends."], "members": [{"member": "NbO", "note": "It's within the check.", "ωB97M-V": 6.98, "PBE0-D3(BJ)": 7.26, "r²SCAN-D4": 7.47, "B2GP-PLYP-D3(BJ)": 7.11, "CCSD(T)": 7.18}, {"member": "NbOCl", "ωB97M-V": 7.9, "PBE0-D3(BJ)": 7.93, "r²SCAN-D4": 7.89, "B2GP-PLYP-D3(BJ)": 7.78, "CCSD(T)": 7.83}, {"member": "NbOCl2", "ωB97M-V": 8.73, "PBE0-D3(BJ)": 8.63, "r²SCAN-D4": 8.53, "B2GP-PLYP-D3(BJ)": 8.54, "CCSD(T)": 8.66}, {"member": "NbOCl3", "ωB97M-V": 11.64, "PBE0-D3(BJ)": 11.43, "r²SCAN-D4": 11.31, "B2GP-PLYP-D3(BJ)": 11.84, "CCSD(T)": 11.83}], "agreement": {"margin": 0.05, "all methods": {"on_each_member's_sign": {"agree": 4, "disagree": 0}, "on_each_pair's_order": {"agree": 6, "disagree": 0}}, "PBE0-D3(BJ) against ωB97M-V": {"on_each_member's_sign": {"agree": 4, "disagree": 0}, "on_each_pair's_order": {"agree": 6, "disagree": 0}, "mean_difference": 0.0, "mean_absolute_difference_as_percent_of_the_mean_size": 1.8, "mean_absolute_difference_in_changes_between_members_as_percent_of_their_mean_size": 10.8}, "r²SCAN-D4 against ωB97M-V": {"on_each_member's_sign": {"agree": 4, "disagree": 0}, "on_each_pair's_order": {"agree": 6, "disagree": 0}, "mean_difference": -0.0125, "mean_absolute_difference_as_percent_of_the_mean_size": 2.9, "mean_absolute_difference_in_changes_between_members_as_percent_of_their_mean_size": 17.9}, "B2GP-PLYP-D3(BJ) against ωB97M-V": {"on_each_member's_sign": {"agree": 4, "disagree": 0}, "on_each_pair's_order": {"agree": 6, "disagree": 0}, "mean_difference": 0.005, "mean_absolute_difference_as_percent_of_the_mean_size": 1.8, "mean_absolute_difference_in_changes_between_members_as_percent_of_their_mean_size": 9.6}, "CCSD(T) against ωB97M-V": {"on_each_member's_sign": {"agree": 4, "disagree": 0}, "on_each_pair's_order": {"agree": 6, "disagree": 0}, "mean_difference": 0.0625, "mean_absolute_difference_as_percent_of_the_mean_size": 1.5, "mean_absolute_difference_in_changes_between_members_as_percent_of_their_mean_size": 7.2}}}, {"quantity": "the adiabatic electron affinity, in eV", "methods_and_checks": ["Single points in PySCF, in a triple-zeta basis with diffuse functions (quadruple zeta for CCSD(T)), on ωB97X-D3(BJ) structures, with a shared spin–orbit shift and, unless the value is vertical, zero-point energy. A member may never have been made. Each ion has the lowest form that any start reached. Other isomers weren't searched for, and may lie lower. The check that follows covers only the members that are marked as within it. On 36 measured adiabatic electron affinities of transition metals' compounds (mostly oxides and carbonyls, with only two halides), ωB97M-V is off by a mean of 0.20 eV (9.8%), which passes the limit of 12% that was set beforehand, as do its trends."], "members": [{"member": "NbO", "note": "It's within the check. In the reference determinant of B2GP-PLYP-D3(BJ), NbO⁻ is a mixture of spins (⟨S²⟩ is 2.24, against 2.00 for a pure triplet), which makes B2GP-PLYP-D3(BJ) less sure.", "ωB97M-V": 1.16, "PBE0-D3(BJ)": 0.93, "r²SCAN-D4": 0.87, "B2GP-PLYP-D3(BJ)": 1.02, "CCSD(T)": 1.26}, {"member": "NbOCl", "ωB97M-V": 1.63, "PBE0-D3(BJ)": 1.68, "r²SCAN-D4": 1.65, "B2GP-PLYP-D3(BJ)": 1.59, "CCSD(T)": 1.71}, {"member": "NbOCl2", "note": "The singlet of NbOCl2⁻ lies too close to its triplet to be sure of its spin.", "ωB97M-V": 2.16, "PBE0-D3(BJ)": 2.12, "r²SCAN-D4": 2.02, "B2GP-PLYP-D3(BJ)": 2.01, "CCSD(T)": 2.07}, {"member": "NbOCl3", "ωB97M-V": 2.33, "PBE0-D3(BJ)": 2.16, "r²SCAN-D4": 2.0, "B2GP-PLYP-D3(BJ)": 2.06, "CCSD(T)": 2.17}], "agreement": {"margin": 0.05, "all methods": {"on_each_member's_sign": {"agree": 4, "disagree": 0}, "on_each_pair's_order": {"agree": 5, "disagree": 0, "too_close_to_tell": 1}}, "PBE0-D3(BJ) against ωB97M-V": {"on_each_member's_sign": {"agree": 4, "disagree": 0}, "on_each_pair's_order": {"agree": 5, "disagree": 0, "too_close_to_tell": 1}, "mean_difference": -0.0975, "mean_absolute_difference_as_percent_of_the_mean_size": 6.7, "mean_absolute_difference_in_changes_between_members_as_percent_of_their_mean_size": 24.0}, "r²SCAN-D4 against ωB97M-V": {"on_each_member's_sign": {"agree": 4, "disagree": 0}, "on_each_pair's_order": {"agree": 5, "disagree": 0, "too_close_to_tell": 1}, "mean_difference": -0.185, "mean_absolute_difference_as_percent_of_the_mean_size": 10.7, "mean_absolute_difference_in_changes_between_members_as_percent_of_their_mean_size": 29.7}, "B2GP-PLYP-D3(BJ) against ωB97M-V": {"on_each_member's_sign": {"agree": 4, "disagree": 0}, "on_each_pair's_order": {"agree": 5, "disagree": 0, "too_close_to_tell": 1}, "mean_difference": -0.15, "mean_absolute_difference_as_percent_of_the_mean_size": 8.2, "mean_absolute_difference_in_changes_between_members_as_percent_of_their_mean_size": 17.3}, "CCSD(T) against ωB97M-V": {"on_each_member's_sign": {"agree": 4, "disagree": 0}, "on_each_pair's_order": {"agree": 6, "disagree": 0}, "mean_difference": -0.0175, "mean_absolute_difference_as_percent_of_the_mean_size": 5.9, "mean_absolute_difference_in_changes_between_members_as_percent_of_their_mean_size": 23.5}}}, {"quantity": "the peak of the total cross section for ionisation by electrons, in Å²", "methods_and_checks": ["The binary-encounter-Bethe (BEB) model, on PySCF's Hartree–Fock orbitals with its threshold moved to DFT's ionisation energy, or on G₀W₀'s levels from ωB97X-D3(BJ). Both have core potentials beyond Ne. On 1 measured peak cross section of a transition metal's compound, BEB on Hartree–Fock's levels is off by 0.30 Å² (2.0%), but that is too few to judge."], "members": [{"member": "NbO", "BEB on Hartree–Fock's levels": 6.87, "BEB on G₀W₀'s levels": 7.9}, {"member": "NbOCl", "BEB on Hartree–Fock's levels": 9.34, "BEB on G₀W₀'s levels": 10.6}, {"member": "NbOCl2", "BEB on Hartree–Fock's levels": 11.0, "BEB on G₀W₀'s levels": 12.5}, {"member": "NbOCl3", "BEB on Hartree–Fock's levels": 13.3, "BEB on G₀W₀'s levels": 15.2}], "agreement": {"BEB on G₀W₀'s levels against BEB on Hartree–Fock's levels": {"on_each_member's_sign": {"agree": 4, "disagree": 0}, "on_each_pair's_order": {"agree": 6, "disagree": 0}, "mean_difference": 1.42, "mean_absolute_difference_as_percent_of_the_mean_size": 14.0, "mean_absolute_difference_in_changes_between_members_as_percent_of_their_mean_size": 13.6}}}, {"quantity": "the mean static electronic polarisability, in Å³", "methods_and_checks": ["ωB97M-V without its VV10 term, in PySCF, with all electrons in x2c-TZVPPall and diffuse functions. The polarisability is the electronic part alone, from the dipole in small static fields. The check that follows covers only the members that are marked as within it. On 16 measured polarisabilities (of hydrides, halides, three metallocenes and OsO4), ωB97M-V is off by a mean of 0.31 Å³ (3.6%), which passes the limit of 6% that was set beforehand, as do its trends."], "members": [{"member": "NbO", "ωB97M-V": 15.2}, {"member": "NbOCl", "ωB97M-V": 10.6}, {"member": "NbOCl2", "ωB97M-V": 10.4}, {"member": "NbOCl3", "ωB97M-V": 12.5}]}]}